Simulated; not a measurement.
{"material": "amorphous Al₀.₅Ti₀.₅O₁.₅N₀.₁₇ on monolayer WSe₂", "family": "amorphous insulators on monolayer channels", "design": {"channel": "WSe2", "host": "Al", "guest": "Ti", "share": 0.5, "nitrogen": 0.1}, "what": "one periodic stack of amorphous Al₀.₅Ti₀.₅O₁.₅N₀.₁₇ and monolayer WSe₂, with two interfaces", "formula": "Al25Ti25W12H8N9O78Se24", "method": "A stack is periodic, with one perfect trigonal prismatic sheet of 12 formula units between the two faces of a film of the insulator. The film was melted and quenched alone by the learned potential PET-MAD, with every mass set to 25 u, and four hydrogens on each face, which extra anions balance (two H₂O in an oxide). Restraints kept it within 21 Å, the anions apart, and each hydrogen on an anion near its face. That potential, with D3's dispersion, laid the sheet on the film and set the stack's height. Then r²SCAN+rVV10 relaxed its atoms for up to about eight steps at Γ, and r²SCAN at one other k-point lined up the sheet and the film's middle by the potentials at their atoms. The insulator's edges are medians over 6 cells of the glass alone, which PET-MAD quenched and r²SCAN relaxed. They are from PBE0 with 1/ε∞ of exact exchange, in one snapshot of PET-MAD's zero-point and 300 K vibrations. The sheet is cut from the 2H crystal, as r²SCAN+rVV10 relaxes that. Its edges are the free sheet's in HSE06, each moved as spin–orbit coupling moves r²SCAN's. The code is our DFT code, but for the crystal, the spin–orbit shifts and the glass's ε∞, which are VASP's.", "check_against_measurements": {"summary": "This method failed its check, against 20 barriers for holes by photoemission on MoS₂ and WS₂ of one or more layers. A change of insulator was 1.31 eV off (root mean square), where 0.5 was allowed and predicting no change gives 1.28. The values were 1.0 eV off, and the worst, one each of TiO₂ and ZnO, 2.5 eV. Three changes of channel on silica were 0.95 eV off, against 0.57. Six conduction edges by internal photoemission were from 0.4 eV too low to 1.4 eV too high. These figures are from before hydrogen was tethered to the anions in the melt. The channel's gap, which the barrier for electrons subtracts, is unchecked, as are the density, the permittivity and the bonds.", "properties": {}}, "caveats": ["The barriers rest on the dipoles of the film's faces, which the potential and the assumed amount of hydrogen set, and the standard errors leave that out. The potential feels no long-range field, and nothing keeps a film unpolarised. So a stack's barriers are for the film's middle, between faces whose own can differ by 2 eV. An insulator that is grown on a sheet may meet it quite differently, and its screening of the sheet's gap isn't included.", "A stack has a gap if r²SCAN gives it over 0.3 eV at its one k-point. The others are averaged in, and the mean is unsound if they are the majority.", "By our own rule, a cell is partly crystallised if its cations' strongest Bragg peak is over half a perfect crystal's. Glassy ones have 0.15 to 0.4 of it, and some lie between.", "The hybrid's gaps of these glasses can miss those of real films by about 2 eV either way. Silica's is 9.9 eV against a measured 8.9 (Afanas'ev and Stesmans, 2000).", "The quick quench leaves defects in some films, such as molecules of water, or silicon with under four anions."], "this_stack": {"electron_barrier_ev": -0.279, "hole_barrier_ev": 3.386, "r2scan_gap_at_one_k_point_ev": 0.896}, "mean_of_all_stacks": {"electron_barrier_ev": 0.276, "hole_barrier_ev": 2.832, "percent_with_a_gap": 100.0}, "partly_crystallised": false, "strongest_bragg_peak_of_the_cations": 0.195, "closest_pair_across_without_hydrogen": {"atoms": "Se–O", "angstrom": 3.0}, "hydrogens_on_no_anion": 0, "oxygens_with_two_or_more_hydrogens": 1, "quench_ps": 14.4, "structure_from_learned_potential": {"lattice_angstrom": [[11.424, 0.0, 0.0], [-5.712, 9.894, 0.0], [0.0, 0.0, 26.016]], "sites_fractional": [["W", 0.1666, 0.672, 0.0572], ["Se", 0.833, 0.3385, 0.9933], ["Se", 0.8331, 0.3387, 0.1211], ["W", 0.3335, 0.0065, 0.0578], ["Se", 0.9998, 0.6719, 0.9936], ["Se", 0.0001, 0.6722, 0.1206], ["W", 0.1665, 0.1722, 0.0571], ["Se", 0.8333, 0.8385, 0.9932], ["Se", 0.8334, 0.8405, 0.1201], ["W", 0.3327, 0.5052, 0.0571], ["Se", 0.0005, 0.1729, 0.9929], ["Se", 0.9996, 0.1719, 0.121], ["W", 0.4998, 0.8386, 0.0574], ["Se", 0.1663, 0.5056, 0.9933], ["Se", 0.1661, 0.5053, 0.1211], ["W", 0.4988, 0.3376, 0.0571], ["Se", 0.1672, 0.0055, 0.9934], ["Se", 0.1659, 0.0057, 0.1214], ["W", 0.666, 0.672, 0.0572], ["Se", 0.333, 0.3388, 0.993], ["Se", 0.3329, 0.3388, 0.1211], ["W", 0.8337, 0.0066, 0.0566], ["Se", 0.4996, 0.6721, 0.9935], ["Se", 0.4996, 0.6718, 0.1211], ["W", 0.6666, 0.172, 0.0573], ["Se", 0.3335, 0.8399, 0.994], ["Se", 0.3332, 0.8387, 0.1213], ["W", 0.833, 0.5049, 0.0572], ["Se", 0.5001, 0.1715, 0.9934], ["Se", 0.5007, 0.1729, 0.1216], ["W", 0.0004, 0.8394, 0.0572], ["Se", 0.6663, 0.5051, 0.9934], ["Se", 0.6654, 0.5046, 0.1204], ["W", 0.9997, 0.3385, 0.0572], ["Se", 0.6656, 0.0047, 0.9934], ["Se", 0.6673, 0.0054, 0.1209], ["O", 0.2715, 0.2862, 0.7047], ["Al", 0.1284, 0.4701, 0.6784], ["Al", 0.1089, 0.6529, 0.6029], ["O", 0.9566, 0.0643, 0.3792], ["O", 0.1052, 0.3481, 0.6299], ["Al", 0.2001, 0.758, 0.7147], ["O", 0.8713, 0.1727, 0.5735], ["O", 0.8322, 0.6772, 0.2111], ["O", 0.2418, 0.3305, 0.7974], ["N", 0.7644, 0.9078, 0.5875], ["O", 0.246, 0.054, 0.6558], ["Ti", 0.9188, 0.6917, 0.4552], ["O", 0.6477, 0.3747, 0.5871], ["Al", 0.0964, 0.3452, 0.8048], ["O", 0.8003, 0.3384, 0.5133], ["O", 0.6985, 0.8529, 0.2463], ["N", 0.7573, 0.1603, 0.4305], ["O", 0.6169, 0.4031, 0.7641], ["Ti", 0.3529, 0.7136, 0.5302], ["Ti", 0.217, 0.177, 0.5355], ["O", 0.1832, 0.1763, 0.4652], ["O", 0.7047, 0.6299, 0.3091], ["Ti", 0.5895, 0.5894, 0.4851], ["O", 0.3558, 0.2745, 0.594], ["Al", 0.531, 0.2227, 0.7508], ["O", 0.1414, 0.5418, 0.3189], ["Ti", 0.9022, 0.6468, 0.6995], ["O", 0.2262, 0.5985, 0.5889], ["Ti", 0.9217, 0.0159, 0.7273], ["O", 0.3656, 0.1547, 0.7667], ["O", 0.1209, 0.8161, 0.4598], ["Ti", 0.8797, 0.9279, 0.5317], ["O", 0.7878, 0.259, 0.6567], ["Ti", 0.7606, 0.7778, 0.6347], ["Al", 0.8489, 0.6383, 0.5609], ["Al", 0.4246, 0.474, 0.3933], ["O", 0.9289, 0.1561, 0.687], ["O", 0.8505, 0.4, 0.8244], ["O", 0.1178, 0.4799, 0.8426], ["O", 0.4581, 0.8211, 0.3146], ["Al", 0.4456, 0.6631, 0.639], ["O", 0.6909, 0.6284, 0.5854], ["Ti", 0.9919, 0.4839, 0.4949], ["O", 0.6, 0.7053, 0.6692], ["O", 0.209, 0.3432, 0.5354], ["O", 0.672, 0.3411, 0.2741], ["O", 0.4979, 0.7196, 0.4973], ["O", 0.7747, 0.4632, 0.6887], ["O", 0.2805, 0.0506, 0.531], ["Ti", 0.6005, 0.536, 0.7205], ["Al", 0.6457, 0.8847, 0.4842], ["O", 0.2071, 0.8266, 0.3297], ["O", 0.6154, 0.9993, 0.6612], ["Al", 0.2392, 0.447, 0.5874], ["O", 0.5179, 0.1934, 0.6787], ["Ti", 0.2678, 0.7125, 0.3337], ["O", 0.12, 0.4114, 0.7405], ["O", 0.1533, 0.3514, 0.4017], ["O", 0.8408, 0.0215, 0.4838], ["O", 0.5826, 0.0496, 0.2417], ["O", 0.4712, 0.5376, 0.7539], ["O", 0.9079, 0.7094, 0.6279], ["O", 0.1547, 0.8239, 0.5933], ["Ti", 0.7911, 0.761, 0.2626], ["O", 0.7294, 0.7793, 0.4877], ["Ti", 0.0783, 0.9064, 0.6449], ["O", 0.3208, 0.7361, 0.4014], ["Al", 0.1603, 0.872, 0.5264], ["Ti", 0.5968, 0.1795, 0.3063], ["Ti", 0.5753, 0.1214, 0.4267], ["Ti", 0.1741, 0.2013, 0.3971], ["Ti", 0.7862, 0.2176, 0.8226], ["O", 0.343, 0.7002, 0.8937], ["O", 0.4693, 0.7933, 0.5955], ["Al", 0.4624, 0.0138, 0.6569], ["Al", 0.5297, 0.4554, 0.5906], ["O", 0.3788, 0.9958, 0.4084], ["O", 0.0676, 0.0602, 0.7664], ["Ti", 0.8221, 0.1879, 0.4989], ["Al", 0.4387, 0.045, 0.5307], ["O", 0.5844, 0.9173, 0.424], ["O", 0.9376, 0.8798, 0.296], ["O", 0.9309, 0.579, 0.7612], ["Al", 0.5028, 0.7763, 0.3786], ["O", 0.6317, 0.0079, 0.524], ["O", 0.0634, 0.6934, 0.8702], ["N", 0.7685, 0.5636, 0.4952], ["O", 0.7798, 0.6905, 0.7209], ["Al", 0.6845, 0.3259, 0.6454], ["O", 0.4344, 0.6079, 0.3603], ["Ti", 0.6229, 0.9343, 0.2823], ["Al", 0.6158, 0.9606, 0.5911], ["O", 0.6769, 0.1267, 0.876], ["Al", 0.2823, 0.838, 0.4415], ["Al", 0.2934, 0.9994, 0.3498], ["O", 0.7613, 0.9916, 0.748], ["Al", 0.2989, 0.4428, 0.7367], ["O", 0.9629, 0.8054, 0.5267], ["Ti", 0.055, 0.5845, 0.8172], ["O", 0.6026, 0.231, 0.3751], ["O", 0.346, 0.3039, 0.3749], ["O", 0.4989, 0.0502, 0.5923], ["O", 0.3864, 0.4841, 0.4588], ["N", 0.938, 0.9366, 0.6642], ["O", 0.1613, 0.0307, 0.3656], ["Al", 0.2349, 0.1885, 0.7662], ["O", 0.191, 0.6949, 0.7753], ["Al", 0.9848, 0.9307, 0.3587], ["N", 0.1919, 0.5692, 0.4916], ["O", 0.9356, 0.2078, 0.8139], ["Ti", 0.749, 0.1254, 0.7038], ["O", 0.6065, 0.5655, 0.4135], ["O", 0.4175, 0.094, 0.3044], ["N", 0.3371, 0.8619, 0.5097], ["Ti", 0.7777, 0.0396, 0.3856], ["Al", 0.7125, 0.6949, 0.3702], ["Al", 0.6596, 0.3717, 0.5168], ["O", 0.0787, 0.8118, 0.7041], ["O", 0.3474, 0.8745, 0.6884], ["O", 0.999, 0.3227, 0.4838], ["O", 0.4165, 0.53, 0.5947], ["Al", 0.7808, 0.4144, 0.762], ["O", 0.5452, 0.1908, 0.4899], ["O", 0.3112, 0.5596, 0.6831], ["Ti", 0.9714, 0.1453, 0.6147], ["N", 0.0539, 0.0671, 0.568], ["O", 0.9751, 0.5758, 0.5579], ["O", 0.6859, 0.8351, 0.363], ["O", 0.8842, 0.7729, 0.3962], ["O", 0.5261, 0.4262, 0.5208], ["Ti", 0.2011, 0.4174, 0.4695], ["N", 0.6904, 0.2127, 0.7583], ["O", 0.9634, 0.5616, 0.4397], ["N", 0.7107, 0.08, 0.3263], ["Ti", 0.3623, 0.2335, 0.66], ["O", 0.5248, 0.427, 0.6628], ["O", 0.0898, 0.6044, 0.67], ["H", 0.8425, 0.6008, 0.2197], ["H", 0.5068, 0.0203, 0.2188], ["H", 0.1375, 0.4674, 0.3385], ["H", 0.6692, 0.4193, 0.2871], ["H", 0.2856, 0.7388, 0.8891], ["H", 0.2924, 0.6142, 0.8763], ["H", 0.0708, 0.7792, 0.8626], ["H", 0.652, 0.0388, 0.8894]]}, "structure_after_r2scan": {"lattice_angstrom": [[11.424, 0.0, 0.0], [-5.712, 9.894, 0.0], [0.0, 0.0, 26.016]], "sites_fractional": [["W", 0.1593, 0.6613, 0.0519], ["Se", 0.8259, 0.3284, 0.9877], ["Se", 0.8263, 0.3272, 0.1163], ["W", 0.3258, 0.9941, 0.0521], ["Se", 0.9915, 0.6606, 0.9884], ["Se", 0.9931, 0.6612, 0.1163], ["W", 0.1593, 0.1613, 0.0518], ["Se", 0.826, 0.8273, 0.9876], ["Se", 0.8258, 0.8297, 0.1158], ["W", 0.3263, 0.4946, 0.0519], ["Se", 0.9933, 0.162, 0.9872], ["Se", 0.9926, 0.1615, 0.1158], ["W", 0.4913, 0.8265, 0.0518], ["Se", 0.16, 0.4953, 0.9875], ["Se", 0.1593, 0.4945, 0.116], ["W", 0.4924, 0.3275, 0.052], ["Se", 0.1591, 0.9938, 0.9878], ["Se", 0.1593, 0.9948, 0.1163], ["W", 0.6592, 0.6613, 0.0522], ["Se", 0.3262, 0.3279, 0.9876], ["Se", 0.3256, 0.3276, 0.1161], ["W", 0.8269, 0.9951, 0.0514], ["Se", 0.4929, 0.6606, 0.9877], ["Se", 0.4924, 0.661, 0.1164], ["W", 0.6592, 0.1616, 0.0519], ["Se", 0.3254, 0.8278, 0.9876], ["Se", 0.3259, 0.8276, 0.1163], ["W", 0.8256, 0.4941, 0.0524], ["Se", 0.4922, 0.161, 0.9878], ["Se", 0.4925, 0.1607, 0.1163], ["W", 0.9922, 0.8278, 0.0523], ["Se", 0.6594, 0.4945, 0.988], ["Se", 0.6583, 0.4941, 0.1163], ["W", 0.9929, 0.3282, 0.0517], ["Se", 0.6583, 0.9936, 0.9882], ["Se", 0.6594, 0.9939, 0.1156], ["O", 0.2724, 0.2925, 0.707], ["Al", 0.1307, 0.4763, 0.6815], ["Al", 0.1109, 0.657, 0.605], ["O", 0.9546, 0.0628, 0.3807], ["O", 0.1077, 0.3557, 0.6324], ["Al", 0.2019, 0.7645, 0.7176], ["O", 0.8774, 0.1734, 0.5741], ["O", 0.8269, 0.6824, 0.2111], ["O", 0.2408, 0.3341, 0.7999], ["N", 0.7622, 0.9033, 0.5887], ["O", 0.2439, 0.0593, 0.6592], ["Ti", 0.9188, 0.6909, 0.457], ["O", 0.6481, 0.3739, 0.5892], ["Al", 0.0962, 0.3508, 0.8082], ["O", 0.8015, 0.3393, 0.5154], ["O", 0.6953, 0.8577, 0.2498], ["N", 0.7591, 0.1597, 0.4325], ["O", 0.6216, 0.4078, 0.764], ["Ti", 0.3536, 0.7153, 0.5318], ["Ti", 0.2186, 0.1784, 0.5385], ["O", 0.1796, 0.1771, 0.4682], ["O", 0.7009, 0.6309, 0.3104], ["Ti", 0.5898, 0.5892, 0.4868], ["O", 0.3582, 0.2752, 0.5971], ["Al", 0.5355, 0.2276, 0.7522], ["O", 0.1441, 0.5512, 0.3142], ["Ti", 0.906, 0.6492, 0.7004], ["O", 0.2286, 0.6032, 0.5914], ["Ti", 0.9244, 0.017, 0.7283], ["O", 0.369, 0.1627, 0.766], ["O", 0.1209, 0.8169, 0.4613], ["Ti", 0.8818, 0.9309, 0.5342], ["O", 0.7903, 0.2559, 0.6561], ["Ti", 0.7586, 0.7755, 0.6369], ["Al", 0.8491, 0.6388, 0.5629], ["Al", 0.4242, 0.4726, 0.3961], ["O", 0.934, 0.1585, 0.6881], ["O", 0.853, 0.4058, 0.8245], ["O", 0.1181, 0.4861, 0.8455], ["O", 0.4583, 0.8226, 0.316], ["Al", 0.4452, 0.6649, 0.6413], ["O", 0.6906, 0.6264, 0.588], ["Ti", 0.9927, 0.4835, 0.498], ["O", 0.5985, 0.704, 0.6714], ["O", 0.2068, 0.3408, 0.5396], ["O", 0.6795, 0.3515, 0.2787], ["O", 0.4963, 0.7199, 0.4982], ["O", 0.7831, 0.4637, 0.6892], ["O", 0.2814, 0.0519, 0.5321], ["Ti", 0.6002, 0.5408, 0.7224], ["Al", 0.6456, 0.8842, 0.4851], ["O", 0.2092, 0.8354, 0.3296], ["O", 0.6168, 0.9988, 0.6627], ["Al", 0.2409, 0.4521, 0.5892], ["O", 0.5211, 0.1961, 0.6801], ["Ti", 0.2676, 0.72, 0.3334], ["O", 0.1199, 0.4163, 0.7434], ["O", 0.1522, 0.3505, 0.4042], ["O", 0.8406, 0.0186, 0.4851], ["O", 0.5842, 0.0653, 0.243], ["O", 0.4719, 0.5413, 0.7568], ["O", 0.9091, 0.7123, 0.6287], ["O", 0.1564, 0.8269, 0.5943], ["Ti", 0.7874, 0.7624, 0.2637], ["O", 0.7272, 0.7767, 0.4898], ["Ti", 0.0789, 0.9113, 0.6456], ["O", 0.3175, 0.7371, 0.4014], ["Al", 0.1607, 0.8732, 0.5276], ["Ti", 0.5981, 0.1871, 0.3078], ["Ti", 0.5747, 0.1195, 0.4274], ["Ti", 0.1719, 0.2001, 0.3993], ["Ti", 0.7865, 0.2228, 0.8245], ["O", 0.3893, 0.6936, 0.8757], ["O", 0.4701, 0.7938, 0.5968], ["Al", 0.466, 0.0166, 0.6587], ["Al", 0.5295, 0.4548, 0.593], ["O", 0.378, 0.9984, 0.4095], ["O", 0.0706, 0.0638, 0.7675], ["Ti", 0.8199, 0.1876, 0.5003], ["Al", 0.4394, 0.046, 0.5325], ["O", 0.5799, 0.9192, 0.4257], ["O", 0.9344, 0.8787, 0.298], ["O", 0.9338, 0.5856, 0.7623], ["Al", 0.5019, 0.7765, 0.3796], ["O", 0.6349, 0.008, 0.5261], ["O", 0.0557, 0.6983, 0.8711], ["N", 0.7686, 0.5629, 0.4975], ["O", 0.7806, 0.6907, 0.7206], ["Al", 0.6888, 0.3257, 0.6468], ["O", 0.436, 0.6076, 0.3636], ["Ti", 0.6173, 0.942, 0.2799], ["Al", 0.617, 0.9597, 0.593], ["O", 0.6667, 0.1311, 0.8743], ["Al", 0.2824, 0.84, 0.442], ["Al", 0.2946, 0.0064, 0.3514], ["O", 0.7629, 0.992, 0.7476], ["Al", 0.2995, 0.4477, 0.7403], ["O", 0.9626, 0.8062, 0.5279], ["Ti", 0.0551, 0.5914, 0.8201], ["O", 0.6067, 0.2339, 0.3781], ["O", 0.3445, 0.3015, 0.3783], ["O", 0.4995, 0.0507, 0.5939], ["O", 0.3849, 0.4813, 0.4616], ["N", 0.935, 0.9332, 0.6662], ["O", 0.1588, 0.0302, 0.3686], ["Al", 0.2363, 0.1939, 0.7684], ["O", 0.193, 0.7023, 0.7782], ["Al", 0.9828, 0.929, 0.3603], ["N", 0.1933, 0.5671, 0.4947], ["O", 0.9351, 0.2118, 0.8158], ["Ti", 0.7518, 0.1261, 0.7051], ["O", 0.6065, 0.5619, 0.4157], ["O", 0.4197, 0.107, 0.3077], ["N", 0.3389, 0.8639, 0.5102], ["Ti", 0.7752, 0.0362, 0.3868], ["Al", 0.711, 0.6925, 0.3721], ["Al", 0.659, 0.3707, 0.519], ["O", 0.0798, 0.8153, 0.7049], ["O", 0.3483, 0.8791, 0.6901], ["O", 0.999, 0.3223, 0.4864], ["O", 0.4171, 0.5316, 0.5971], ["Al", 0.7858, 0.4199, 0.7624], ["O", 0.5472, 0.19, 0.4915], ["O", 0.3125, 0.5641, 0.6861], ["Ti", 0.9823, 0.159, 0.6167], ["N", 0.0564, 0.0655, 0.5726], ["O", 0.9769, 0.5776, 0.56], ["O", 0.6861, 0.8337, 0.3696], ["O", 0.8837, 0.7705, 0.3977], ["O", 0.5261, 0.4253, 0.5231], ["Ti", 0.1984, 0.4117, 0.472], ["N", 0.6947, 0.2164, 0.7586], ["O", 0.9645, 0.5616, 0.4427], ["N", 0.7032, 0.0762, 0.3289], ["Ti", 0.3645, 0.2373, 0.6639], ["O", 0.5266, 0.4299, 0.6652], ["O", 0.092, 0.6096, 0.672], ["H", 0.8433, 0.6084, 0.2165], ["H", 0.5317, 0.0596, 0.213], ["H", 0.1392, 0.4738, 0.3316], ["H", 0.6709, 0.4297, 0.2871], ["H", 0.3749, 0.7586, 0.8573], ["H", 0.3062, 0.6087, 0.8701], ["H", 0.0845, 0.793, 0.8684], ["H", 0.6551, 0.0693, 0.9018]]}, "definitions": "The barrier for holes is the channel's valence edge less the insulator's, and that for electrons is the insulator's conduction edge less the channel's. By our own rule, the glass's valence edge passes over one filled level for every 20 anions, which in oxides usually puts it 0.2 to 0.7 eV under the highest, and with nitrogen can put it further. Its conduction edge passes over up to as many empty levels that are spread over fewer than ten atoms.", "run_times": ["r²SCAN and HSE06 on the channel in our DFT code, 2 runs (3 to 12 atoms): 24 to 45 s each on 16 vCPUs (AMD EPYC, Intel Xeon).", "melt, quench and vibrations of the glass with PET-MAD, 6 runs (112 atoms): 2,227 to 2,305 s each on 4 vCPUs (AMD EPYC).", "r²SCAN relaxation of the glass in our DFT code, 6 runs (112 atoms): 220 to 938 s each on 16 vCPUs (AMD EPYC).", "levels of the glass in our DFT code, once with HSE06 and twice with dielectric-dependent PBE0, 6 runs (112 atoms): 280 to 652 s each on 16 vCPUs (AMD EPYC).", "melt and quench of the film with PET-MAD, 16 runs (145 atoms): 2,297 to 2,906 s each on 4 vCPUs (AMD EPYC, Intel Xeon).", "relaxation of the sheet on the film with PET-MAD and D3, 16 runs (181 atoms): 449 to 1,106 s each on 4 vCPUs (AMD EPYC, Intel Xeon).", "r²SCAN+rVV10 relaxation of the stack in our DFT code, 16 runs (181 atoms): 94 to 203 s each on 16 vCPUs (AMD EPYC, Intel Xeon)."]}